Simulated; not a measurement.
{"formula": "Ba3PdTe2O9", "space_group": "P-3m1", "property": "electric field gradients and quadrupole couplings", "method": {"name": "r²SCAN", "program": "dft", "known_error": "These runs use the DFT code's usual PAW data, as the ground state did."}, "notes": ["The gradients are for atoms at rest. Vzz is the tensor's principal value of largest size. A coupling is the size of eQVzz/h, for the isotope's tabulated quadrupole moment Q (Stone, IAEA, INDC(NDS)-0833, 2021). A site's number counts its element's sites in the structure's order.", "Spin–orbit coupling is left out, which can move the gradients at and beside Te. In our tests it moved some heavy elements' by next to nothing, and Bi's in Bi₂Se₃ by over half.", "The gradients are those of the magnetic state, whose order, uneven filling of the orbitals or slight distortion can give a site a gradient or an asymmetry that the structure's symmetry forbids. Where it makes a site's atoms differ, the largest is given. An NQR line leaves out the hyperfine field of that order, which would split it.", "The remaining notes are on the crystal's structure and ground state.", "Without a U, r²SCAN can turn an insulating oxide or halide with moments into a metal.", "r²SCAN can give a metal moments that are too large, or that the real one lacks, and can choose the wrong order."], "caution": "Some of these results are doubtful; see the notes after them.", "values": {"sites": {"Ba1": {"Vzz_1e21_V_per_m2": -1.61, "asymmetry": 0.0, "isotope": "137Ba", "quadrupole_coupling_size_MHz": 9.17, "highest_NQR_line_MHz": 4.58}, "Ba2": {"Vzz_1e21_V_per_m2": 1.19, "asymmetry": 0.0, "isotope": "137Ba", "quadrupole_coupling_size_MHz": 6.77, "highest_NQR_line_MHz": 3.39}, "Pd": {"Vzz_1e21_V_per_m2": null}, "Te": {"Vzz_1e21_V_per_m2": -3.44, "asymmetry": 0.0}, "O1": {"Vzz_1e21_V_per_m2": 13.9, "asymmetry": 0.01, "Vzz_axis": "towards a neighbouring Te", "isotope": "17O", "quadrupole_coupling_size_MHz": 8.59, "highest_NQR_line_MHz": 2.58}, "O2": {"Vzz_1e21_V_per_m2": 13.0, "asymmetry": 0.0, "Vzz_axis": "towards a neighbouring Te", "isotope": "17O", "quadrupole_coupling_size_MHz": 8.07, "highest_NQR_line_MHz": 2.42}}}, "structure": {"cell": {"a": 5.93, "c": 7.288}, "sites": [["Ba", "1a", 0, 0, 0], ["Ba", "2d", "1/3", "2/3", 0.3394], ["Pd", "1b", 0, 0, 0.5], ["Te", "2d", "1/3", "2/3", 0.8271], ["O", "3e", 0.5, 0, 0], ["O", "6i", 0.1752, 0.8248, 0.6796]], "relaxed_in": "r²SCAN", "starting_structure": "a calculated one from the Alexandria database"}, "ground_state": {"method": "r²SCAN", "program": "dft", "energy_above_hull_meV_per_atom": 94, "magnetic_order": "antiferromagnetic"}, "notes_on_the_results": {"notes": ["In 10²¹ V/m², Vzz comes out as −1.13 (asymmetry 0.00) at Pd. That isn't given as a value, since it's what is left of large parts that cancel, on which our codes have disagreed.", "By Löwdin's projections in the DFT code, O1's p orbital along the axis of Vzz holds 1.43 electrons, and the two across it 1.79 each on average; O2's p orbital along the axis of Vzz holds 1.46 electrons, and the two across it 1.78 each on average. These counts move charge from anions to cations, so they compare only between sites with like neighbours, and to about 0.03 electron. In our tests such counts followed large changes of a gradient, but not always those of about 10%.", "At Ba1, Ba2 and Te, a coarser mesh of k-points may change the gradient by up to a quarter, or by 0.04 × 10²¹ V/m² where it is small."]}, "run_times": {"this_property": ["r²SCAN single point with electric field gradients (30 atoms, 243 k-points, spin-polarised): 36 s on 16 vCPUs (Intel Xeon).", "r²SCAN single point with electric field gradients on a coarser k-mesh as a check (30 atoms, 144 k-points, spin-polarised): 2.8 min on 4 vCPUs (Intel Xeon).", "r²SCAN single point (30 atoms, 144 k-points, spin-polarised): 36 s on 16 vCPUs (AMD EPYC).", "Together these used 30 vCPU-minutes."]}}